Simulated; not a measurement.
{"formula": "Sr3AuSn3", "space_group": "C2/m", "property": "surface energy and work function", "of": {"face": "(2 0 -1)", "termination": "Sr, with Sr2Sn at 0.16 Å beneath it as cut"}, "method": {"name": "r²SCAN on a slab", "program": "dft", "known_error": "In our r²SCAN tests, work functions were 0.2 eV too low on average and up to 0.7 (37 faces of 16 crystals), and five elements' mean surface energies within 21% of measurement; compounds' are untested."}, "notes": ["The surface stress is rough: in our test on one face of a metal, it went from 0.8 to 1.9 N/m with the mesh and the thickness.", "The cut breaks 12.2 Sr–Sr (4.17 to 4.33 Å), 10.8 Sr–Sn (3.40 to 3.72 Å), 2.7 Sr–Au (3.43 Å) and 1.4 Sn–Sn (2.98 Å) bonds per nm², for the two new faces together.", "The slab is bare and stoichiometric. A learned potential (PET-OMat) chose its cut and starting positions, from which r²SCAN relaxed it. A reconstruction may have been missed, and no other thickness was tried.", "The values leave out spin–orbit coupling."], "structure": {"cell": {"a": 11.806, "b": 4.917, "c": 16.062, "beta": 110.65}, "sites": [["Sr", "4i", 0.0453, 0, 0.3858], ["Sr", "4i", 0.0975, 0, 0.9203], ["Sr", "4i", 0.2477, 0, 0.2343], ["Au", "4i", 0.2437, 0, 0.611], ["Sn", "4i", 0.3652, 0, 0.4614], ["Sn", "4i", 0.3867, 0, 0.9232], ["Sn", "4i", 0.4591, 0, 0.7655]], "relaxed_in": "r²SCAN", "starting_structure": "a calculated one from the Alexandria database", "slab": {"atoms": 28, "thickness_A": 11.8, "surface_cell": {"a": 4.92, "b": 15.23, "gamma": 80.7}}}, "values": {"surface_energy_J_per_m2": 0.47, "work_function_eV": 2.54, "tensile_surface_stress_averaged_over_directions_N_per_m": 0.7, "outer_atoms_move_out_from_slab_middle_A": {"Sr": -0.07}}, "ground_state": {"method": "r²SCAN", "program": "dft", "energy_above_hull_meV_per_atom": 12, "magnetic_order": "none"}, "run_times": {"this_property": ["The learned potential PET-OMat, first guess at the structure, which DFT may not use (14 atoms): 10 s on 4 vCPUs (AMD EPYC).", "The learned potential PET-OMat, screening and relaxations of candidate slabs, 3 runs (at most 112 atoms): from 32 s (1 face) to 5.1 min (16 faces) on 16 vCPUs, summing to 6.3 min.", "r²SCAN relaxation in a fixed cell, 3 runs (cell with vacuum, 6 steps): from 41 s (14 atoms, 64 k-points) to 3.1 min (70 atoms, 12 k-points) on 16 vCPUs (Intel Xeon), summing to 5.3 min.", "r²SCAN single point, 6 runs: from 20 s (14 atoms, 121 k-points, cell with vacuum) to 3.1 min (70 atoms, 20 k-points, cell with vacuum) on 16 vCPUs, summing to 11 min.", "Together these used 6.1 vCPU-hours.", "These runs were for 3 cuts of its faces together."]}}